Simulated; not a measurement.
{"material": "amorphous SiO₂/largely crystalline HfO₂ with an oxide layer of 75% Po and 25% La", "family": "dipole layers between amorphous silica and largely crystalline hafnia", "design": {"dopant": "La", "codopant": "Po", "share": 75}, "added_cations_1e14_per_cm2": {"La": 1.81, "Po": 5.44}, "method": "Learned potentials made this structure. NEP89 quenched the two films, and PET-MAD relaxed them, and then, with every mass set to 25 u, melted the middle of the stack at 5000 K, held it at 3200 K for 4.5 ps, cooled it to 1400 K in 9 ps and then to 100 K, and relaxed it. r²SCAN at 500 eV (PAW, Γ point, dipole correction) then relaxed it for up to 12 steps, towards 0.12 eV/Å. Atoms tagged 0 stayed where the potentials put them, and those tagged 2 moved as one body. The undoped stacks' and crystalline oxides' values were calculated beforehand in the DFT code, with the same PAW files. A threshold shift is the vacuum step of a blank, which is the same stack with a layer of HfO₂, less this stack's.", "check_against_measurements": "This method missed its check: for six elements, differences between mean shifts were 0.32 V off, where 0.25 was allowed and predicting no change gives 0.44. That supports a large change's direction, and not its size. The other quantities are unchecked. No measured shift was compared for Po.", "limits": "There is no silicon channel, gate metal or fixed charge, and the layer was put at the interface by hand. The potentials have no explicit long-range electrostatics. PET-MAD's energies favour large dipoles more than r²SCAN's do, so it probably exaggerates differences between layers. The slab's free faces can set its gap. The melt's height is fixed by an assumed volume for each oxide, which the added thickness mostly repeats.", "note": "This is one small glass. Its step scatters from glass to glass by 0.6 to 1.2 V, depending on the layer, so only the mean of many is a prediction. A state's shares are as the DFT code divides it among the atoms, and another division would give other shares.", "zero_of_the_shifts": "The blank only adds HfO₂ to HfO₂, which should shift nothing, yet its vacuum step lies 0.26 ± 0.05 V from that of the stack with no layer, for an unknown cause. So the zero of these shifts is unsure by about that much, and those from the blank were mostly more negative than the measured ones.", "threshold_shift_of_all_cells_V": {"mean": -0.697, "standard_error": 0.066, "cells": 127, "mean_from_the_stack_with_no_layer": -0.438}, "r2SCAN": {"vacuum_step_hafnia_less_silica_eV": 0.875, "slab_gap_eV": 1.095, "highest_filled_state_shares": {"O": 0.95, "Si": 0.0, "Hf": 0.05, "Po": 0.0, "La": 0.0}, "lowest_empty_state_shares": {"O": 0.45, "Si": 0.03, "Hf": 0.0, "Po": 0.52, "La": 0.0}, "threshold_shift_V": -1.329, "largest_force_left_eV_per_angstrom": 0.066, "dopants": {"La": {"effective_coordination_number": 4.95, "oxygen_bond_angstrom": 2.4, "share_of_its_oxygens_on_Si": 0.55, "share_of_its_oxygens_on_Hf": 0.55}, "Po": {"effective_coordination_number": 3.64, "oxygen_bond_angstrom": 2.089, "share_of_its_oxygens_on_Si": 0.3, "share_of_its_oxygens_on_Hf": 0.55}}, "Si_O_Si_bridges": 39, "oxygens_on_one_Si": 18, "O_O_bonds": 0}, "structure_from_the_learned_potentials": {"cell_angstrom": [10.5, 10.5, 30.0], "elements": "O O Si Si Si O O O Si O O Si O O Si O Si O Si Si O O O O O Si O Si O O O O Si O Si Si O O Si O O O O Si O O O O O O Si O O Si O O O O O O Si O Si O Si Si O O O Si Si O O O O O O O Hf O O Hf O Hf O Hf Hf O Hf O Hf Hf O O Hf O O O Hf O O O O O O Hf O O Hf O O Hf O O Hf O Hf O Hf O Hf Hf Hf O Hf O Hf O O O Hf O O O O O O O O O Hf O O Hf O O O Po O Po O O Po Po O O O O O Po Po O O La La O O", "tags": "11100011100110011011101000011110000000100010011110101111001111101011100022111121112122111221121122212221122111211111211112212211121212112211111211111111111111111111111", "positions_angstrom": [[4.32, 9.973, 10.639], [6.24, 1.349, 10.61], [2.788, 6.367, 11.02], [5.177, 0.056, 6.935], [10.236, 8.836, 7.321], [8.065, 0.122, 8.634], [6.224, 2.869, 12.821], [1.924, 0.588, 10.665], [5.586, 0.819, 16.287], [1.141, 4.42, 7.714], [4.697, 5.555, 5.754], [5.472, 2.495, 11.511], [1.537, 1.06, 15.061], [2.021, 5.082, 5.35], [1.091, 3.98, 6.148], [6.77, 9.285, 10.71], [8.072, 0.222, 14.623], [6.965, 6.523, 6.898], [9.402, 10.444, 9.518], [4.634, 4.754, 9.472], [1.631, 6.327, 9.81], [5.476, 10.496, 8.498], [8.179, 6.753, 9.312], [4.266, 1.364, 6.536], [8.49, 2.088, 6.905], [3.159, 6.142, 5.88], [2.283, 10.496, 5.564], [5.764, 10.404, 10.062], [9.055, 4.222, 16.014], [3.955, 1.886, 11.713], [4.285, 6.19, 10.274], [9.384, 10.019, 6.525], [2.674, 8.983, 6.078], [4.204, 9.258, 6.655], [2.622, 1.268, 6.548], [8.585, 3.684, 6.561], [8.774, 4.814, 7.742], [2.877, 6.382, 7.467], [1.392, 1.545, 9.467], [6.706, 0.15, 6.328], [2.934, 7.616, 5.196], [1.292, 8.655, 6.91], [7.474, 10.305, 13.139], [8.154, 0.487, 7.056], [1.854, 2.555, 5.97], [9.102, 10.334, 11.068], [3.167, 4.324, 9.012], [10.277, 1.284, 9.237], [5.381, 3.82, 10.536], [9.471, 7.399, 7.128], [3.161, 8.513, 13.179], [7.084, 4.106, 5.97], [0.741, 5.865, 13.79], [5.8, 5.074, 16.855], [8.769, 5.127, 11.646], [9.219, 1.434, 14.375], [10.009, 3.853, 5.715], [5.543, 4.683, 8.118], [3.585, 8.752, 17.298], [2.602, 7.739, 11.839], [7.94, 9.507, 11.845], [4.617, 7.923, 13.504], [3.333, 0.416, 11.47], [2.164, 1.002, 8.108], [2.031, 4.97, 13.533], [2.068, 5.464, 8.53], [8.425, 7.974, 12.185], [8.667, 9.482, 15.392], [4.37, 0.209, 15.378], [8.352, 6.4, 7.76], [6.032, 5.204, 6.644], [10.206, 9.215, 8.901], [9.478, 3.287, 23.159], [1.973, 10.148, 22.54], [5.457, 9.407, 19.988], [6.803, 5.907, 13.292], [6.149, 10.237, 17.362], [2.447, 3.422, 19.217], [3.415, 8.548, 22.989], [9.704, 3.697, 18.921], [4.964, 2.096, 17.037], [3.714, 8.384, 19.212], [10.057, 8.632, 24.804], [5.936, 3.705, 21.947], [2.003, 1.553, 24.465], [3.184, 1.512, 22.802], [3.933, 5.102, 19.415], [5.062, 5.58, 22.044], [10.273, 4.916, 17.291], [4.232, 3.33, 22.955], [8.79, 1.369, 22.955], [7.288, 10.197, 18.934], [10.452, 5.048, 21.322], [6.914, 4.704, 23.7], [5.996, 0.004, 21.95], [4.333, 4.731, 17.497], [9.869, 6.982, 22.918], [7.316, 7.695, 24.73], [6.04, 6.568, 23.779], [7.373, 1.623, 19.295], [9.984, 10.123, 22.664], [1.608, 3.504, 22.666], [2.084, 8.6, 24.619], [5.13, 6.821, 19.509], [2.357, 1.201, 17.227], [0.73, 6.874, 24.379], [1.827, 6.764, 22.68], [2.16, 1.692, 21.026], [6.606, 7.676, 20.565], [4.699, 1.423, 21.178], [1.996, 4.979, 24.688], [5.185, 6.22, 14.461], [5.458, 3.807, 19.974], [10.051, 1.696, 21.314], [7.677, 3.569, 19.303], [2.544, 6.69, 19.017], [8.823, 5.192, 22.92], [7.787, 4.354, 21.142], [2.707, 9.797, 15.991], [0.074, 9.742, 13.253], [1.208, 6.681, 20.618], [3.127, 5.124, 22.98], [0.615, 3.336, 24.36], [0.318, 8.624, 20.094], [8.486, 8.491, 23.325], [9.999, 1.371, 24.647], [0.769, 10.492, 20.816], [5.943, 4.374, 15.375], [6.946, 1.927, 22.302], [7.483, 10.285, 23.323], [9.801, 8.064, 18.268], [10.02, 5.162, 24.7], [2.971, 8.105, 21.116], [5.5, 8.34, 22.542], [7.56, 6.891, 22.214], [10.418, 6.302, 19.019], [4.045, 6.715, 24.04], [4.411, 10.472, 23.227], [9.982, 6.897, 16.622], [7.879, 7.942, 18.976], [0.736, 3.318, 20.614], [7.627, 9.488, 21.003], [2.562, 5.09, 20.975], [0.791, 10.221, 24.253], [1.364, 3.882, 16.672], [0.556, 1.257, 19.171], [6.916, 1.154, 15.33], [9.684, 3.631, 10.403], [7.009, 4.767, 17.885], [7.283, 6.47, 11.301], [1.237, 3.04, 10.103], [3.377, 5.372, 14.384], [2.84, 2.833, 15.781], [0.074, 0.886, 17.277], [9.46, 2.637, 12.052], [5.688, 6.631, 16.304], [9.156, 10.108, 18.252], [2.528, 5.094, 11.956], [1.798, 3.38, 13.868], [0.48, 1.174, 13.254], [3.518, 1.566, 19.274], [2.63, 10.156, 19.616], [0.779, 9.461, 16.996], [10.209, 7.823, 14.454], [7.895, 3.703, 14.136], [3.031, 10.125, 12.834], [2.24, 8.436, 14.526]]}, "structure_after_r2SCAN": {"cell_angstrom": [10.5, 10.5, 30.0], "elements": "O O Si Si Si O O O Si O O Si O O Si O Si O Si Si O O O O O Si O Si O O O O Si O Si Si O O Si O O O O Si O O O O O O Si O O Si O O O O O O Si O Si O Si Si O O O Si Si O O O O O O O Hf O O Hf O Hf O Hf Hf O Hf O Hf Hf O O Hf O O O Hf O O O O O O Hf O O Hf O O Hf O O Hf O Hf O Hf O Hf Hf Hf O Hf O Hf O O O Hf O O O O O O O O O Hf O O Hf O O O Po O Po O O Po Po O O O O O Po Po O O La La O O", "tags": "11100011100110011011101000011110000000100010011110101111001111101011100022111121112122111221121122212221122111211111211112212211121212112211111211111111111111111111111", "positions_angstrom": [[4.328, 9.917, 10.623], [6.294, 1.258, 10.621], [2.795, 6.234, 11.112], [5.177, 0.056, 6.935], [10.236, 8.836, 7.321], [8.065, 0.122, 8.634], [6.353, 2.866, 12.741], [1.971, 0.607, 10.689], [5.609, 0.624, 16.363], [1.141, 4.42, 7.714], [4.697, 5.555, 5.754], [5.527, 2.417, 11.502], [1.51, 0.836, 15.176], [2.021, 5.082, 5.35], [1.091, 3.98, 6.148], [6.776, 9.2, 10.683], [8.061, 0.024, 14.637], [6.965, 6.523, 6.898], [9.389, 10.415, 9.537], [4.632, 4.685, 9.474], [1.672, 6.266, 9.86], [5.476, 10.496, 8.498], [8.122, 6.737, 9.305], [4.266, 1.364, 6.536], [8.49, 2.088, 6.905], [3.159, 6.142, 5.88], [2.283, 10.496, 5.564], [5.778, 10.336, 10.058], [9.097, 3.796, 16.201], [4.035, 1.788, 11.778], [4.296, 6.058, 10.362], [9.384, 10.019, 6.525], [2.674, 8.983, 6.078], [4.204, 9.258, 6.655], [2.622, 1.268, 6.548], [8.585, 3.684, 6.561], [8.774, 4.814, 7.742], [2.877, 6.382, 7.467], [1.407, 1.535, 9.489], [6.706, 0.15, 6.328], [2.934, 7.616, 5.196], [1.292, 8.655, 6.91], [7.45, 10.154, 13.144], [8.154, 0.487, 7.056], [1.854, 2.555, 5.97], [9.085, 10.282, 11.084], [3.169, 4.296, 8.965], [10.292, 1.24, 9.285], [5.385, 3.68, 10.458], [9.471, 7.399, 7.128], [3.259, 8.414, 13.255], [7.084, 4.106, 5.97], [0.847, 5.716, 13.994], [5.806, 4.883, 16.967], [9.0, 5.125, 11.568], [9.219, 1.222, 14.407], [10.009, 3.853, 5.715], [5.543, 4.683, 8.118], [3.602, 8.543, 17.445], [2.682, 7.606, 11.94], [7.941, 9.399, 11.834], [4.738, 7.855, 13.559], [3.368, 0.346, 11.502], [2.164, 1.002, 8.108], [2.139, 4.83, 13.668], [2.068, 5.464, 8.53], [8.457, 7.876, 12.136], [8.645, 9.27, 15.384], [4.391, 0.016, 15.459], [8.352, 6.4, 7.76], [6.032, 5.204, 6.644], [10.206, 9.215, 8.901], [9.507, 2.978, 23.313], [2.001, 9.839, 22.695], [5.443, 9.095, 20.085], [6.946, 5.801, 13.353], [6.163, 10.058, 17.447], [2.508, 3.068, 19.364], [3.444, 8.239, 23.143], [9.687, 3.364, 19.065], [4.994, 1.925, 17.077], [3.698, 8.075, 19.356], [10.085, 8.323, 24.958], [5.974, 3.417, 22.113], [2.032, 1.244, 24.62], [3.212, 1.202, 22.957], [3.925, 4.788, 19.538], [5.106, 5.292, 22.179], [10.257, 4.624, 17.478], [4.261, 3.021, 23.109], [8.818, 1.06, 23.109], [7.251, 9.869, 19.058], [10.48, 4.735, 21.486], [6.942, 4.395, 23.854], [6.032, -0.286, 22.126], [4.328, 4.501, 17.57], [9.898, 6.673, 23.072], [7.344, 7.386, 24.884], [6.069, 6.259, 23.933], [7.389, 1.294, 19.436], [10.012, 9.814, 22.818], [1.636, 3.195, 22.82], [2.112, 8.29, 24.773], [5.118, 6.504, 19.642], [2.38, 0.954, 17.357], [0.758, 6.565, 24.533], [1.855, 6.454, 22.834], [2.181, 1.38, 21.166], [6.551, 7.355, 20.766], [4.706, 1.102, 21.309], [2.024, 4.67, 24.842], [5.316, 6.148, 14.555], [5.462, 3.494, 20.113], [10.111, 1.395, 21.476], [7.647, 3.263, 19.427], [2.537, 6.385, 19.151], [8.851, 4.882, 23.074], [7.805, 4.026, 21.26], [2.75, 9.63, 16.163], [0.113, 9.537, 13.272], [1.222, 6.366, 20.792], [3.155, 4.815, 23.134], [0.644, 3.027, 24.514], [0.319, 8.311, 20.235], [8.514, 8.182, 23.48], [10.027, 1.062, 24.801], [0.805, 10.172, 20.975], [5.982, 4.241, 15.455], [6.956, 1.621, 22.472], [7.511, 9.976, 23.477], [9.732, 7.702, 18.49], [10.048, 4.853, 24.854], [2.991, 7.804, 21.264], [5.528, 8.03, 22.696], [7.584, 6.582, 22.367], [10.418, 5.963, 19.192], [4.073, 6.406, 24.195], [4.439, 10.163, 23.381], [9.901, 6.595, 16.795], [7.841, 7.606, 19.156], [0.757, 3.01, 20.79], [7.602, 9.186, 21.134], [2.588, 4.786, 21.112], [0.819, 9.912, 24.407], [1.421, 3.728, 16.891], [0.513, 0.85, 19.285], [6.916, 0.955, 15.365], [9.642, 3.482, 10.456], [6.997, 4.508, 18.003], [7.385, 6.333, 11.369], [1.203, 3.05, 10.076], [3.528, 5.341, 14.384], [2.883, 2.643, 16.044], [0.02, 0.535, 17.417], [9.557, 2.558, 12.116], [5.738, 6.457, 16.444], [9.105, 9.746, 18.288], [2.478, 4.962, 12.029], [1.982, 3.251, 14.057], [0.531, 0.934, 13.404], [3.566, 1.234, 19.472], [2.639, 9.862, 19.76], [0.772, 9.173, 16.993], [10.375, 7.687, 14.727], [7.916, 3.473, 14.331], [3.062, 10.018, 12.84], [2.349, 8.339, 14.602]]}, "run_times": ["melt and quench of 2 cells with the learned potential PET-MAD, 64 runs (167 atoms): 2,121 to 5,614 s each on 4 vCPUs (AMD EPYC, Intel Xeon).", "r²SCAN relaxation, 128 runs (167 atoms): 525 to 2,650 s each on 16 vCPUs (AMD EPYC, Intel Xeon).", "HSE06 single point, 4 runs (167 atoms): 605 to 1,013 s each on 16 vCPUs (AMD EPYC)."]}